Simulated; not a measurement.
{"formula": "NbO2", "space_group": "I4_1/amd", "property": "surface energy and work function", "of": {"face": "(0 0 1)", "termination": "NbO2, with NbO2 at 2.20 Å beneath it as cut"}, "method": {"name": "r²SCAN on a slab", "program": "dft", "known_error": "In our r²SCAN tests, work functions were 0.2 eV too low on average and up to 0.7 (37 faces of 16 crystals), and five elements' mean surface energies within 21% of measurement; compounds' are untested."}, "notes": ["The surface stress is rough: in our test on one face of a metal, it went from 0.8 to 1.9 N/m with the mesh and the thickness.", "The cut breaks 12.4 Nb–O (2.15 Å) bonds per nm², for the two new faces together.", "The slab is bare and stoichiometric. A learned potential (PET-OMat) chose its cut and starting positions, from which r²SCAN relaxed it. A reconstruction may have been missed, and no other thickness was tried."], "caution": "Some of these results are doubtful; see the notes after them.", "structure": {"origin_choice": 2, "cell": {"a": 4.015, "c": 8.799}, "sites": [["Nb", "4a", 0, 0.75, 0.125], ["O", "8e", 0, 0.25, 0.1191]], "relaxed_in": "r²SCAN", "starting_structure": "a calculated one from the Alexandria database", "slab": {"atoms": 24, "thickness_A": 17.6, "surface_cell": {"a": 4.02, "b": 4.02, "gamma": 90.0}}}, "values": {"surface_energy_J_per_m2": 0.93, "work_function_eV": 3.32, "tensile_surface_stress_averaged_over_directions_N_per_m": 1.4, "outer_atoms_move_out_from_slab_middle_A": {"O": {"least": -0.01, "greatest": 0.18}, "Nb": -0.16}}, "ground_state": {"method": "r²SCAN", "program": "dft", "energy_above_hull_meV_per_atom": 72, "magnetic_order": "none"}, "notes_on_the_results": {"notes": ["The final run leaves forces of up to 0.21 eV/Å, so the slab isn't fully relaxed.", "The remaining notes are on the crystal's structure and ground state.", "The crystal lies 72 meV per atom above another structure of this formula, one from the Materials Project in space group I4_1/a."]}, "run_times": {"this_property": ["The learned potential PET-OMat, first guess at the structure, which DFT may not use (6 atoms): 12 s on 4 vCPUs (AMD EPYC).", "The learned potential PET-OMat, screening and relaxations of candidate slabs, 3 runs (at most 112 atoms): from 41 s (1 face) to 4.9 min (12 faces) on 16 vCPUs (AMD EPYC), summing to 6.3 min.", "r²SCAN relaxation in a fixed cell, 3 runs (cell with vacuum): from 32 s (24 atoms, 81 k-points, 7 steps) to 87 s (30 atoms, 45 k-points, 9 steps) on 16 vCPUs (Intel Xeon), summing to 3.0 min.", "r²SCAN single point, 3 runs (cell with vacuum): from 31 s (24 atoms, 196 k-points) to 43 s (30 atoms, 98 k-points) on 16 vCPUs (Intel Xeon), summing to 1.9 min.", "r²SCAN single point, 3 runs (6 atoms): from 25 s (2,940 k-points) to 86 s (2,744 k-points) on 4 vCPUs, summing to 2.9 min.", "Together these used 3.2 vCPU-hours.", "These runs were for 3 cuts of its faces together."]}}